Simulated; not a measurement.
{"formula": "Ti6Sn5", "space_group": "P6_3/mmc", "property": "surface energy and work function", "of": {"face": "(1 0 -1 0)", "terminations": ["Ti, with Sn at 0.17 Å beneath it as cut", "2 Sn, with 2 Ti at 0.39 Å beneath it as cut"]}, "method": {"name": "r²SCAN on a slab", "program": "dft", "known_error": "In our r²SCAN tests on four faces of Fe and Ni, work functions were 0.25 to 1.0 eV too low, and Fe's mean surface energy matched measurement; other magnets' are untested."}, "notes": ["Those differ slightly, which adds to the error of any difference between the runs, and can by itself fail a check.", "The surface stress is rough: in our test on one face of a metal, it went from 0.8 to 1.9 N/m with the mesh and the thickness.", "The moments are sizes, for each element's outermost atoms, however deep those lie. Each is within a sphere whose radius is about 0.4 of its atom's shortest bond, so a change in that bond at the face changes the value by that alone.", "The cut breaks 26.5 Ti–Sn (2.82 to 3.03 Å), 11.4 Sn–Sn (3.52 to 3.58 Å) and 7.6 Ti–Ti (3.11 Å) bonds per nm², for the two new faces together.", "The slab's two sides differ, so its energy and stress are their means, and any pair of numbers is in the order of the terminations.", "The slab is bare and stoichiometric. A learned potential (PET-OMat) chose its cut and starting positions, from which r²SCAN relaxed it, with its middle held. A reconstruction may have been missed, and no other thickness was tried.", "The values leave out spin–orbit coupling."], "caution": "Some of these results are doubtful; see the notes after them.", "values": {"mean_surface_energy_J_per_m2": 1.45, "work_function_eV": [4.1, 4.5], "mean_tensile_surface_stress_averaged_over_directions_N_per_m": 1.6, "outer_atoms_move_out_from_slab_middle_A": [{"Ti": -0.15}, {"Sn": 0.08}], "moment_within_spheres_of_topmost_atoms_μB": [{"Ti": 0.79}, {"Ti": 0.81}], "their_moment_within_spheres_in_the_crystal_μB": [{"Ti": 0.12}, {"Ti": 0.26}]}, "structure": {"cell": {"a": 9.265, "c": 5.699}, "sites": [["Ti", "6g", 0.5, 0, 0], ["Ti", "6h", 0.1561, 0.3122, 0.25], ["Sn", "2a", 0, 0, 0], ["Sn", "2c", "1/3", "2/3", 0.25], ["Sn", "6h", 0.7954, 0.5908, 0.25]], "relaxed_in": "r²SCAN", "starting_structure": "a measured one from the Crystallography Open Database", "slab": {"atoms": 44, "thickness_A": 16.0, "surface_cell": {"a": 5.7, "b": 9.26, "gamma": 90.0}}}, "ground_state": {"method": "r²SCAN", "program": "dft", "energy_above_hull_meV_per_atom": 0, "magnetic_order": "antiferromagnetic", "kind_of_order_is_decided_in_this_method": false}, "notes_on_the_results": {"notes": ["The slab was started in the crystal's magnetic order, and no other was tried, but the spins of some Ti atoms near a face turned over.", "The remaining notes are on the crystal's structure and ground state.", "Learned potentials relaxed some other structures of this formula and put them higher, and DFT didn't calculate them, so one may still be lower.", "The magnetic order is undecided, since the lowest states are too close to rank with confidence. DFT often gives a metal weak moments that the real one lacks, so this one's may not be real."]}, "run_times": {"this_property": ["The learned potential PET-OMat, first guess at the structure, which DFT may not use (44 atoms): 8 s on 4 vCPUs (AMD EPYC).", "The learned potential PET-OMat, screening and relaxations of candidate slabs, 3 runs (at most 96 atoms): from 97 s (1 face) to 2.3 min (5 faces) on 16 vCPUs (AMD EPYC), summing to 5.6 min.", "r²SCAN relaxation in a fixed cell, with its SCF unconverged, 5 runs (spin-polarised, cell with vacuum): from 34 min (44 atoms, 28 k-points) to 16 h (88 atoms, 21 k-points) on 16 vCPUs (AMD EPYC), summing to 39 h.", "r²SCAN relaxation in a fixed cell, out of memory, 2 runs (88 atoms, spin-polarised, cell with vacuum): 9 s (12 k-points) and 10 s (21 k-points) on 32 vCPUs (AMD EPYC).", "r²SCAN relaxation in a fixed cell, 2 runs (spin-polarised, cell with vacuum): 2.3 h (44 atoms, 28 k-points, 7 steps) and 2.8 h (88 atoms, 12 k-points, 9 steps) on 32 vCPUs (AMD EPYC).", "r²SCAN relaxation in a fixed cell (44 atoms, 28 k-points, spin-polarised, cell with vacuum, 6 steps): 52 min on 16 vCPUs (AMD EPYC).", "r²SCAN single point, 4 runs (44 atoms, spin-polarised): from 4.2 min (60 k-points, cell with vacuum) to 7.6 min (288 k-points) on 16 vCPUs (AMD EPYC), summing to 24 min.", "r²SCAN single point (88 atoms, 24 k-points, spin-polarised, cell with vacuum): 4.4 h on 32 vCPUs (AMD EPYC).", "Together these used 955 vCPU-hours.", "These runs were for 5 cuts of its faces together."]}}